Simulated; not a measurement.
{"material": "amorphous SiO₂/largely crystalline HfO₂ with an oxide layer of 50% Ba and 50% Dy", "family": "dipole layers between amorphous silica and largely crystalline hafnia", "design": {"dopant": "Dy", "codopant": "Ba", "share": 50}, "added_cations_1e14_per_cm2": {"Ba": 3.63, "Dy": 3.63}, "method": "Learned potentials made this structure. NEP89 quenched the two films, and PET-MAD relaxed them, and then, with every mass set to 25 u, melted the middle of the stack at 5000 K, held it at 3200 K for 4.5 ps, cooled it to 1400 K in 9 ps and then to 100 K, and relaxed it. r²SCAN in our DFT code at 500 eV (PAW, Γ point, dipole correction) then relaxed it for up to 12 steps, towards 0.12 eV/Å. Atoms tagged 0 stayed where the potentials put them, and those tagged 2 moved as one body. The undoped stacks' and crystalline oxides' values were calculated beforehand in our DFT code, with the same PAW files. A threshold shift is the vacuum step of a blank, which is the same stack with a layer of HfO₂, less this stack's. The learned potential is poor for open 4f shells, so it melted Y in place of Dy, and only the DFT relaxation tells the two apart. There Dy is trivalent, with its 4f electrons held in the core, so their levels are left out of the gap.", "check_against_measurements": "This method missed its check: for six elements, differences between mean shifts were 0.32 V off, where 0.25 was allowed and predicting no change gives 0.44. That supports a large change's direction, and not its size. The other quantities are unchecked. No measured shift was compared for Ba. Measured with Dy alone, in other stacks: about −0.25 V from a 1 nm cap, of which an unknown share reached the interface (Van Elshocht et al., Journal of Vacuum Science and Technology B 27, 209, 2009).", "limits": "There is no silicon channel, gate metal or fixed charge, and the layer was put at the interface by hand. The potentials have no explicit long-range electrostatics. PET-MAD's energies favour large dipoles more than r²SCAN's do, so it probably exaggerates differences between layers. The slab's free faces can set its gap. The melt's height is fixed by an assumed volume for each oxide, which the added thickness mostly repeats.", "note": "This is one small glass. Its step scatters from glass to glass by 0.6 to 1.2 V, depending on the layer, so only the mean of many is a prediction. A state's shares are as our DFT code divides it among the atoms, and another division would give other shares.", "caution": "Some of these results are doubtful; see the notes after them.", "zero_of_the_shifts": "The blank only adds HfO₂ to HfO₂, which should shift nothing, yet its vacuum step lies 0.26 ± 0.05 V from that of the stack with no layer, for an unknown cause. So the zero of these shifts is unsure by about that much, and those from the blank were mostly more negative than the measured ones.", "threshold_shift_of_all_cells_V": {"mean": -0.98, "standard_error": 0.08, "cells": 128, "mean_from_the_stack_with_no_layer": -0.715}, "r2SCAN": {"vacuum_step_hafnia_less_silica_eV": 0.278, "slab_gap_eV": 3.992, "highest_filled_state_shares": {"Si": 0.0, "O": 0.95, "Hf": 0.05, "Ba": 0.0, "Dy": 0.0}, "lowest_empty_state_shares": {"Si": 0.21, "O": 0.69, "Hf": 0.05, "Ba": 0.04, "Dy": 0.02}, "threshold_shift_V": -2.19, "largest_force_left_eV_per_angstrom": 0.114, "dopants": {"Ba": {"effective_coordination_number": 6.82, "oxygen_bond_angstrom": 2.758, "share_of_its_oxygens_on_Si": 0.5, "share_of_its_oxygens_on_Hf": 0.64}, "Dy": {"effective_coordination_number": 5.56, "oxygen_bond_angstrom": 2.264, "share_of_its_oxygens_on_Si": 0.5, "share_of_its_oxygens_on_Hf": 0.6}}, "Si_O_Si_bridges": 41, "oxygens_on_one_Si": 14, "O_O_bonds": 0}, "structure_from_the_learned_potentials": {"cell_angstrom": [10.5, 10.5, 30.0], "elements": "Si Si O O O O Si Si O Si Si Si O O Si O O O O O Si Si Si O Si Si O O Si Si O Si O O O O O Si Si O O O O O O O O O O O Si O Si O O O Si O O O Si O O O O O O O O Si Si O O O O O O O O Hf Hf O Hf Hf O O Hf O O Hf Hf O O O Hf O O O O O O O Hf O O Hf Hf Hf Hf O O Hf Hf O O O Hf Hf O O O O O O Hf O O Hf Hf O O O O Hf O O Hf O O O Hf O Hf O Ba Ba O Dy O O Ba O O Ba Dy O O O Dy O O Dy", "tags": "010100010111011111010101011000001110111100011011101101011010000110011010122222112222222112211212121211111112222112212221112122121212211111221111111111111111111111", "positions_angstrom": [[0.085, 1.847, 6.541], [1.057, 8.148, 9.546], [5.733, 1.923, 9.204], [1.742, 3.714, 11.868], [9.48, 2.924, 5.91], [9.494, 8.159, 6.481], [8.336, 3.964, 6.537], [8.908, 7.967, 17.024], [6.788, 7.422, 6.252], [3.201, 3.964, 11.274], [6.803, 1.63, 10.37], [6.148, 8.535, 15.939], [6.843, 3.628, 5.962], [10.029, 6.861, 16.642], [4.166, 6.714, 11.185], [1.828, 9.044, 13.697], [3.342, 5.435, 10.634], [9.941, 0.04, 14.629], [8.656, 5.58, 6.433], [5.372, 7.82, 14.717], [0.212, 9.227, 6.832], [0.169, 3.325, 11.784], [4.4, 2.756, 8.809], [10.496, 1.95, 12.597], [8.275, 7.118, 6.913], [8.842, 7.391, 9.988], [1.354, 8.851, 10.99], [4.267, 8.167, 5.47], [3.259, 9.254, 6.22], [3.869, 7.798, 8.588], [1.657, 8.867, 6.109], [5.261, 3.991, 6.224], [8.465, 2.052, 14.398], [8.592, 6.441, 11.326], [8.36, 7.97, 18.533], [4.216, 2.88, 5.598], [5.437, 6.249, 11.956], [7.728, 9.688, 11.622], [5.75, 3.118, 12.943], [3.146, 7.454, 12.242], [1.594, 2.156, 5.992], [10.28, 0.24, 6.345], [2.362, 7.375, 9.016], [4.609, 7.81, 10.034], [0.551, 6.899, 12.555], [8.092, 7.309, 8.534], [8.291, 1.689, 9.736], [3.491, 2.955, 10.087], [6.576, 2.665, 11.61], [3.715, 9.208, 7.791], [9.425, 1.093, 13.512], [8.574, 8.904, 10.48], [5.203, 6.975, 6.149], [4.247, 3.678, 12.467], [8.313, 3.641, 8.118], [8.658, 0.252, 12.355], [1.63, 8.103, 12.433], [0.012, 2.103, 8.143], [10.399, 7.039, 9.708], [4.516, 6.73, 7.589], [3.172, 1.799, 6.269], [5.078, 5.465, 5.524], [3.427, 1.845, 7.88], [9.923, 4.489, 12.602], [10.114, 3.418, 10.261], [3.462, 0.288, 5.713], [4.916, 3.97, 7.836], [6.465, 10.119, 15.658], [6.54, 0.11, 10.915], [9.313, 2.744, 9.011], [9.652, 6.076, 12.583], [0.502, 9.185, 8.451], [0.203, 8.514, 20.279], [4.337, 4.386, 22.717], [1.861, 2.63, 24.475], [4.67, 6.135, 24.529], [9.92, 2.628, 24.53], [1.861, 6.133, 24.476], [3.855, 10.206, 16.268], [4.551, 6.351, 17.885], [3.227, 9.632, 23.002], [7.11, 9.634, 24.474], [5.815, 7.881, 24.104], [0.563, 4.378, 24.104], [4.337, 0.883, 22.718], [1.809, 7.883, 22.516], [0.562, 7.879, 24.103], [1.266, 4.384, 16.456], [3.38, 4.625, 18.554], [0.566, 0.878, 24.105], [8.478, 9.631, 23.002], [8.258, 3.98, 18.572], [5.407, 8.239, 17.356], [9.59, 0.88, 22.717], [1.757, 2.497, 17.125], [7.06, 7.879, 22.516], [5.262, 1.768, 13.786], [1.861, 9.63, 24.475], [1.864, 8.848, 17.901], [7.111, 6.134, 24.476], [2.987, 6.634, 16.586], [5.381, 10.392, 19.41], [7.312, 4.448, 20.334], [5.951, 2.729, 20.001], [1.685, 1.312, 15.656], [2.017, 7.823, 20.29], [2.272, 4.456, 20.215], [3.226, 6.135, 23.002], [5.812, 0.881, 24.104], [4.669, 9.631, 24.529], [7.107, 2.63, 24.474], [5.03, 1.263, 15.721], [9.428, 9.577, 19.359], [9.92, 6.129, 24.527], [1.81, 4.382, 22.519], [10.06, 2.147, 17.14], [8.476, 2.628, 23.003], [8.477, 6.13, 23.002], [4.667, 2.635, 24.53], [3.812, 7.802, 19.2], [8.226, 6.038, 20.929], [6.518, 2.114, 16.668], [9.587, 4.377, 22.718], [0.963, 3.15, 19.25], [3.227, 2.634, 23.002], [7.059, 0.881, 22.518], [3.011, 2.66, 20.887], [5.812, 4.383, 24.105], [9.516, 2.48, 19.06], [7.057, 4.383, 22.519], [5.854, 5.433, 19.275], [1.81, 0.884, 22.517], [9.588, 7.88, 22.715], [3.734, 9.649, 18.229], [1.161, 6.071, 19.312], [3.051, 6.144, 20.981], [6.798, 0.957, 20.299], [8.416, 2.622, 20.858], [4.338, 7.883, 22.715], [9.92, 9.629, 24.529], [1.941, 1.028, 20.34], [2.83, 9.739, 20.699], [1.26, 6.135, 17.351], [2.689, 1.031, 18.47], [6.329, 7.866, 20.222], [4.599, 9.669, 12.945], [5.501, 5.183, 16.602], [6.796, 6.679, 13.471], [3.837, 2.703, 16.506], [6.368, 4.299, 13.828], [8.479, 4.315, 15.723], [8.153, 0.872, 18.709], [6.961, 8.7, 12.601], [3.655, 4.912, 14.826], [5.358, 3.45, 18.036], [0.054, 0.759, 19.82], [9.629, 9.463, 17.036], [8.111, 9.785, 20.83], [1.258, 9.784, 15.748], [7.652, 7.816, 15.978], [8.86, 6.318, 13.936], [8.436, 0.789, 16.275]]}, "structure_after_r2SCAN": {"cell_angstrom": [10.5, 10.5, 30.0], "elements": "Si Si O O O O Si Si O Si Si Si O O Si O O O O O Si Si Si O Si Si O O Si Si O Si O O O O O Si Si O O O O O O O O O O O Si O Si O O O Si O O O Si O O O O O O O O Si Si O O O O O O O O Hf Hf O Hf Hf O O Hf O O Hf Hf O O O Hf O O O O O O O Hf O O Hf Hf Hf Hf O O Hf Hf O O O Hf Hf O O O O O O Hf O O Hf Hf O O O O Hf O O Hf O O O Hf O Hf O Ba Ba O Dy O O Ba O O Ba Dy O O O Dy O O Dy", "tags": "010100010111011111010101011000001110111100011011101101011010000110011010122222112222222112211212121211111112222112212221112122121212211111221111111111111111111111", "positions_angstrom": [[0.085, 1.847, 6.541], [1.067, 8.172, 9.552], [5.733, 1.923, 9.204], [1.761, 3.955, 11.752], [9.48, 2.924, 5.91], [9.494, 8.159, 6.481], [8.336, 3.964, 6.537], [8.919, 8.331, 16.966], [6.788, 7.422, 6.252], [3.258, 4.089, 11.225], [6.815, 1.715, 10.384], [6.181, 8.944, 15.919], [6.843, 3.628, 5.962], [10.046, 7.222, 16.598], [4.197, 6.843, 11.212], [1.863, 9.21, 13.645], [3.543, 5.52, 10.548], [10.003, 0.268, 14.589], [8.656, 5.58, 6.433], [5.344, 8.237, 14.733], [0.212, 9.227, 6.832], [0.201, 3.497, 11.731], [4.4, 2.756, 8.809], [10.592, 2.118, 12.542], [8.275, 7.118, 6.913], [8.828, 7.462, 9.988], [1.362, 8.968, 10.941], [4.267, 8.167, 5.47], [3.259, 9.254, 6.22], [3.869, 7.798, 8.588], [1.657, 8.867, 6.109], [5.261, 3.991, 6.224], [8.508, 2.252, 14.249], [8.548, 6.524, 11.307], [8.344, 8.392, 18.459], [4.216, 2.88, 5.598], [5.398, 6.52, 12.147], [7.792, 9.792, 11.647], [5.8, 3.315, 12.89], [3.064, 7.507, 12.194], [1.594, 2.156, 5.992], [10.28, 0.24, 6.345], [2.362, 7.375, 9.016], [4.629, 7.899, 10.021], [0.475, 7.106, 12.542], [8.092, 7.309, 8.534], [8.296, 1.703, 9.733], [3.513, 2.998, 10.096], [6.593, 2.856, 11.526], [3.715, 9.208, 7.791], [9.495, 1.264, 13.431], [8.546, 8.983, 10.446], [5.203, 6.975, 6.149], [4.268, 3.844, 12.452], [8.313, 3.641, 8.118], [8.804, 0.352, 12.274], [1.605, 8.254, 12.405], [0.012, 2.103, 8.143], [10.391, 7.09, 9.731], [4.516, 6.73, 7.589], [3.172, 1.799, 6.269], [5.078, 5.465, 5.524], [3.427, 1.845, 7.88], [9.956, 4.653, 12.565], [10.097, 3.502, 10.223], [3.462, 0.288, 5.713], [4.916, 3.97, 7.836], [6.54, 10.506, 15.648], [6.568, 0.226, 11.003], [9.313, 2.744, 9.011], [9.608, 6.226, 12.562], [0.502, 9.185, 8.451], [0.184, 8.946, 20.178], [4.343, 4.897, 22.602], [1.866, 3.141, 24.36], [4.675, 6.646, 24.413], [9.925, 3.139, 24.414], [1.866, 6.644, 24.36], [3.925, 10.621, 16.202], [4.506, 6.819, 17.768], [3.232, 10.143, 22.886], [7.115, 10.145, 24.358], [5.82, 8.392, 23.988], [0.569, 4.889, 23.989], [4.343, 1.394, 22.603], [1.815, 8.394, 22.401], [0.568, 8.39, 23.988], [1.274, 4.706, 16.274], [3.335, 5.096, 18.398], [0.571, 1.39, 23.989], [8.483, 10.142, 22.886], [8.352, 4.471, 18.44], [5.45, 8.676, 17.337], [9.595, 1.391, 22.602], [1.791, 2.835, 17.0], [7.065, 8.39, 22.401], [5.346, 1.934, 13.682], [1.866, 10.142, 24.36], [1.877, 9.455, 17.878], [7.117, 6.645, 24.361], [2.877, 7.107, 16.493], [5.418, 10.867, 19.333], [7.341, 4.935, 20.175], [5.995, 3.213, 19.817], [1.696, 1.593, 15.596], [2.01, 8.308, 20.186], [2.275, 4.944, 20.132], [3.232, 6.646, 22.887], [5.818, 1.392, 23.989], [4.674, 10.143, 24.413], [7.113, 3.142, 24.358], [5.096, 1.65, 15.644], [9.436, 10.02, 19.258], [9.926, 6.64, 24.411], [1.815, 4.893, 22.403], [10.084, 2.548, 17.03], [8.482, 3.14, 22.888], [8.482, 6.641, 22.886], [4.672, 3.146, 24.415], [3.795, 8.264, 19.082], [8.213, 6.526, 20.802], [6.569, 2.551, 16.572], [9.593, 4.888, 22.603], [0.974, 3.608, 19.152], [3.232, 3.145, 22.886], [7.065, 1.392, 22.402], [3.03, 3.163, 20.78], [5.817, 4.894, 23.99], [9.544, 2.921, 18.957], [7.062, 4.894, 22.404], [5.85, 5.885, 19.096], [1.815, 1.395, 22.402], [9.593, 8.392, 22.599], [3.768, 10.141, 18.176], [1.151, 6.523, 19.227], [3.07, 6.631, 20.859], [6.829, 1.446, 20.19], [8.441, 3.116, 20.732], [4.344, 8.395, 22.6], [9.925, 10.14, 24.413], [1.962, 1.522, 20.243], [2.843, 10.232, 20.582], [1.24, 6.397, 17.27], [2.795, 1.564, 18.399], [6.312, 8.333, 20.124], [4.601, 9.859, 12.895], [5.432, 5.69, 16.412], [6.767, 6.896, 13.694], [3.858, 3.124, 16.306], [6.414, 4.486, 13.777], [8.638, 4.523, 15.661], [8.181, 1.321, 18.593], [7.063, 8.833, 12.675], [3.584, 5.35, 14.678], [5.345, 3.935, 17.861], [0.092, 1.198, 19.69], [9.658, 9.819, 16.967], [8.12, 10.27, 20.72], [1.305, 10.044, 15.714], [7.661, 8.159, 15.905], [8.857, 6.484, 13.93], [8.488, 1.137, 16.203]]}, "notes_on_the_results": {"known_limit": "Where our DFT code holds a lanthanide's 4f shell in the core, it uses pslibrary's PAW files with an added f projector. That projector was set by agreement with VASP, so a repeat in VASP isn't wholly independent. "}, "run_times": ["melt and quench of 2 cells with the learned potential PET-MAD, 64 runs (162 atoms): 2,044 to 5,319 s each on 4 vCPUs (AMD EPYC, Intel Xeon).", "r²SCAN relaxation in our DFT code, 128 runs (162 atoms): 120 to 1,355 s each on 16 vCPUs (AMD EPYC, Intel Xeon).", "HSE06 single point in our DFT code, 4 runs (162 atoms): 487 to 841 s each on 16 vCPUs (AMD EPYC)."]}